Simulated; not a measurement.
{"formula": "NpMgPd6", "space_group": "P4/mmm", "property": "plasma frequency and Fermi velocity", "method": {"name": "r²SCAN", "program": "The DFT code and BoltzTraP2 26.3.1", "known_error": "In our tests on 28 metals, its plasma frequencies missed the measured ones by 13% in the median and were mostly too high, most of all in the magnets Fe and FeSn, at 1.7 and 2.6 times the measured."}, "notes": ["BoltzTraP2 interpolated the bands from 932 irreducible k-points. The sums over the Fermi surface are at 300 K, without spin–orbit coupling. The plasma frequency is Drude's, unscreened. All electrons are taken to have one mean free path λ, which isn't calculated. Correlations that make electrons heavier are left out.", "In reality an actinide's 5f bands are much changed by spin–orbit coupling and by correlation, which are left out, so these figures are only a rough guide wherever those bands reach the Fermi level.", "These are the figures of the magnetic order that is given, and can change much with that order.", "The remaining notes are on the crystal's structure and ground state.", "A partly filled 5f shell has several states in r²SCAN, and a calculation can end in one that is up to 0.1 eV per atom above the lowest, with another gap and another ranking of the magnetic orders. In our tests, r²SCAN's volumes for metals with moments on uranium, plutonium or americium ran from 6% too small to 15% too large.", "The ground state's moments on neptunium are the spins alone, without the orbital moments that spin–orbit coupling brings. The real moments on neptunium, and their order, may be quite different, and in many such metals they vanish.", "DFT can miss strong correlation in the 5f bands of neptunium, so the real states at the Fermi level may be quite different.", "r²SCAN can give a metal moments that are too large, or that the real one lacks, and can choose the wrong order."], "caution": "The crystal's structure or ground state is in some doubt; see the notes after the results.", "structure": {"cell": {"a": 4.073, "c": 7.896}, "sites": [["Np", "1a", 0, 0, 0], ["Mg", "1b", 0, 0, 0.5], ["Pd", "1c", 0.5, 0.5, 0], ["Pd", "1d", 0.5, 0.5, 0.5], ["Pd", "4i", 0, 0.5, 0.2566]], "relaxed_in": "r²SCAN", "starting_structure": "a calculated one from the Alexandria database"}, "values": {"plasma_frequency_eV": 3.56, "rms_fermi_velocity_1e5_m_per_s": 4.06, "resistivity_times_mean_free_path_1e-16_ohm_m2": 18.0, "lowest_plasma_frequency_eV": 3.02, "highest_plasma_frequency_eV": 3.8, "resistivity_times_mean_free_path_along_best_axis_1e-16_ohm_m2": 16.0, "resistivity_times_mean_free_path_along_worst_axis_1e-16_ohm_m2": 24.0}, "ground_state": {"method": "r²SCAN", "program": "dft", "energy_above_hull_meV_per_atom": 0, "magnetic_order": "antiferromagnetic", "kind_of_order_is_decided_in_this_method": false}, "notes_on_the_results": {"notes": ["The plasma frequency is 3.80 eV in the ab plane and 3.02 along c, with a root mean square of 3.56. On their own k-mesh, these sums have 0.48 states per eV and atom at the Fermi level.", "The resistivity times λ is 16.0 × 10⁻¹⁶ Ω m² in the ab plane and 24.0 along c, with a harmonic mean of 18.0.", "The remaining notes are on the crystal's structure and ground state.", "Its orders lie further apart than couplings of spins could put them, mostly by their fillings of the 5f orbitals, so the order is in doubt."]}, "run_times": {"this_property": ["r²SCAN single point with band energies, 13 runs (16 atoms, 360 k-points, spin-polarised): from 56 s (bands at 160 k-points) to 3.2 min (bands at 311 k-points) on 16 vCPUs, summing to 30 min.", "BoltzTraP2, band interpolation and Boltzmann transport, 4 runs (16 atoms, 16 bands): from 6 s (56 irreducible k-points) to 13 s (932 irreducible k-points) on 4 vCPUs (AMD EPYC), summing to 35 s.", "Together these used 7.9 vCPU-hours."]}}